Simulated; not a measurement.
{"formula": "Cs2TcBrCl5", "space_group": "I4mm", "property": "relaxed structure and formation energy", "method": {"name": "r²SCAN+rVV10", "program": "dft"}, "notes": ["A learned potential took the relaxation's first steps, and DFT finished it. No distortion of lower symmetry was looked for, except any that an order of spins or orbitals brings, so the crystal may be unstable against one.", "The hull is built from a list of measured and predicted phases of these elements, in the same method. Most of those were relaxed by a learned potential and then loosely by DFT, which in a few left the potential's cell as it was.", "In our tests the cohesive energies of 22 transition metals missed by 0.4 eV per atom on average, and a compound carries its elements' errors in proportion.", "The density takes Tc's mass number as 98.", "A label such as Cl1 counts that element's sites, in the structure's order.", "The formation energy is relative to bcc Cs, hcp Tc, solid Br₂ and Cl₂ molecules.", "Our list of phases has no other structure of this formula, so none was compared.", "Technetium has no stable isotope, so this crystal is radioactive.", "Its gap is called direct or indirect in the zone of the magnetic cell, which is twice as large as the crystal's primitive cell and folds its bands.", "Without a U, the gap in r²SCAN+rVV10 of a compound with moments on an open d shell can be several times too narrow.", "r²SCAN+rVV10 can choose the wrong magnetic order, or give one to a crystal that really has none."], "values": {"formation_energy_eV_per_atom": -1.721, "energy_above_hull_meV_per_atom": 2, "cohesive_energy_eV_per_atom": 3.53, "band_gap_eV": 2.12, "gap_is_direct": true, "least_direct_gap_eV": 2.12, "density_g_per_cm3": 3.83, "volume_Å3_per_atom": 29.92, "magnetic_order": "antiferromagnetic", "kind_of_order_is_decided_in_this_method": true, "net_moment_μB_per_formula_unit": 0.0, "dimensions_of_bonding": 3, "is_polar": true, "nearest_neighbours_Å": {"Tc–Cl": 2.37, "Tc–Br": 2.52, "Cs–Cl": 3.62}, "neighbours": {"Cs": "10 Cl (8 at 3.62 and 2 at 3.65 Å) and 2 Br at 3.65 Å [CsCl₁₀Br₂ cuboctahedron]", "Tc": "5 Cl at 2.37 Å and 1 Br at 2.52 Å [TcCl₅Br octahedron]", "Br": "1 Tc at 2.52 Å and 4 Cs at 3.65 Å", "Cl1": "1 Tc at 2.37 Å and 4 Cs at 3.65 Å", "Cl2": "1 Tc at 2.37 Å and 4 Cs at 3.62 Å"}, "lowest_mixture_of_other_formulas": [{"formula": "Cs2TcCl6", "space_group": "Fm-3m", "share_of_atoms": 0.833, "formation_energy_eV_per_atom": -1.794, "structure_is_from": "the Materials Project"}, {"formula": "Cs2TcBr6", "space_group": "Fm-3m", "share_of_atoms": 0.167, "formation_energy_eV_per_atom": -1.366, "structure_is_by_analogy": true}], "energy_above_that_mixture_meV_per_atom": 2}, "structure": {"cell": {"a": 7.302, "c": 10.1}, "sites": [["Cs", "4b", 0, 0.5, 0], ["Tc", "2a", 0, 0, 0.2505], ["Br", "2a", 0, 0, 0.0011], ["Cl", "2a", 0, 0, 0.4852], ["Cl", "8c", 0.2294, 0.2294, 0.2498]], "relaxed_in": "r²SCAN+rVV10", "before_relaxation": {"source": "a calculated one from the Alexandria database", "space_group": "I4mm", "cell": {"a": 7.612, "c": 10.532}, "sites": [["Cs", "4b", 0, 0.5, 0], ["Tc", "2a", 0, 0, 0.2503], ["Br", "2a", 0, 0, 0.0089], ["Cl", "2a", 0, 0, 0.4765], ["Cl", "8c", 0.2213, 0.2213, 0.2499]]}}, "notes_on_the_results": {"on_the_method": {"known_error": "On compounds with a large volume per atom in our tests, it missed measured formation enthalpies by 0.06 eV per atom and volumes by 1.7% on average. Its competing phases and elements may have used any of our builds. Put on one zero, their energies agreed within 0.13 meV per atom in nine of ten, but about one magnetic run in fifty ended in another state."}}, "run_times": {"relaxation_and_ground_state": ["The learned potential PET-MAD, first guess at the structure, which DFT may not use (9 atoms): 15 s on 4 vCPUs (AMD EPYC).", "r²SCAN+rVV10 single point, 7 runs: from 7 s (9 atoms, 75 k-points, light settings) to 21 s (9 atoms, 144 k-points, spin-polarised) on 4 vCPUs (AMD EPYC), summing to 78 s.", "r²SCAN+rVV10 single point, 3 runs (18 atoms, spin-polarised): from 8 s (32 k-points, light settings) to 16 s (72 k-points) on 16 vCPUs (AMD EPYC), summing to 33 s.", "r²SCAN+rVV10 relaxation (9 atoms, 45 k-points, spin-polarised, 5 steps): 15 s on 16 vCPUs (AMD EPYC).", "r²SCAN+rVV10 single point with band energies, 3 runs (18 atoms, 72 k-points, spin-polarised): from 22 s (bands at 29 k-points) to 25 s (bands at 14 k-points) on 16 vCPUs (AMD EPYC), summing to 71 s.", "Together these used 38 vCPU-minutes."]}}